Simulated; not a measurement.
{"formula": "C10H8Cl2N2O2", "space_group": "Cc", "property": "Bader charges", "method": {"name": "r²SCAN+rVV10, with Bader's analysis of the density", "program": "our DFT code", "known_error": "In our tests on over 100 crystals, our DFT code's and VASP's mean charges of an element differed by 0.01 e in the median, and by about 0.3 e at most, in perchlorates, where our DFT code's match a calculation with all the electrons."}, "notes": ["Sites are numbered by element in the order of the structure's list, and are given only where an element's atoms differ by 0.05 e or more.", "A Bader charge is not an oxidation state: in a salt it's usually smaller, and in an alloy it also counts how the atoms share the space.", "Our own script averages the atoms' charges, and gives any maximum of the density on a bond between two like atoms of a non-metal or metalloid to those atoms.", "The remaining notes are on the crystal's structure and ground state.", "In a crystal of molecules, the gap in r²SCAN+rVV10 was typically 35 to 45% narrower than by G₀W₀ in our tests."], "structure": {"cell": {"a": 12.983, "b": 10.769, "c": 7.321, "beta": 103.54}, "sites": [["C", "4a", 0, 0.099, 0], ["C", "4a", 0.05, 0.1574, 0.8609], ["C", "4a", 0.092, 0.2494, 0.2313], ["C", "4a", 0.1021, 0.265, 0.8917], ["C", "4a", 0.1185, 0.3297, 0.0743], ["C", "4a", 0.2133, 0.2231, 0.301], ["C", "4a", 0.2361, 0.3376, 0.1908], ["C", "4a", 0.2529, 0.1052, 0.2388], ["C", "4a", 0.3209, 0.1039, 0.1276], ["C", "4a", 0.3605, 0.2177, 0.0551], ["H", "4a", 0.0356, 0.1123, 0.725], ["H", "4a", 0.0646, 0.305, 0.3346], ["H", "4a", 0.1314, 0.3103, 0.7816], ["H", "4a", 0.2266, 0.0196, 0.2919], ["H", "4a", 0.2462, 0.4211, 0.2775], ["H", "4a", 0.3528, 0.0177, 0.0883], ["H", "4a", 0.3555, 0.4054, 0.0603], ["H", "4a", 0.4789, 0.3846, 0.766], ["O", "4a", 0.4294, 0.2132, 0.9641], ["O", "4a", 0.4385, 0.4905, 0.4543], ["N", "4a", 0.0205, 0.1481, 0.1738], ["N", "4a", 0.3203, 0.3273, 0.0971], ["Cl", "4a", 0.0523, 0.4773, 0.0314], ["Cl", "4a", 0.2633, 0.2313, 0.5539]], "relaxed_in": "r²SCAN+rVV10", "starting_structure": "a measured one from the Crystallography Open Database"}, "values": {"mean_charges_e": {"C": 0.4, "H": 0.21, "O": -1.24, "N": -1.32, "Cl": -0.26}, "charges_of_unlike_sites_e": {"C1": 1.49, "C2": -0.03, "C3": 0.42, "C4": -0.03, "C5": 0.12, "C6": 0.12, "C7": 0.45, "C8": -0.05, "C9": -0.02, "C10": 1.51, "H1": 0.1, "H2": 0.15, "H3": 0.11, "H4": 0.08, "H5": 0.1, "H6": 0.11, "H7": 0.51, "H8": 0.5}, "mean_basin_volumes_Å3": {"C": 8.2, "H": 5.2, "O": 17.4, "N": 13.4, "Cl": 30.4}}, "ground_state": {"method": "r²SCAN+rVV10", "program": "our DFT code", "energy_above_hull_meV_per_atom": 332, "magnetic_order": "none"}, "notes_on_the_results": {"notes": ["The remaining notes are on the crystal's structure and ground state.", "Another structure of this formula, a measured one (COD 4508711) in space group Fdd2, made of separate C₅H₄ONCl molecules, lies 16 meV per atom below the crystal."]}, "run_times": {"this_property": ["Our DFT code, r²SCAN+rVV10 single point with Bader charges (48 atoms, 80 k-points): 29 s on 16 vCPUs (AMD EPYC)."]}}